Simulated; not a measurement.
{"material": "amorphous Si₄O₅N₂", "defect": "Te in place of Si", "method": "These results are calculated by density functional theory, in the hybrid HSE06 unless a key names another functional. The film is modelled by 6 periodic cells, with no surface, which were chosen from 32 for a low energy, a wide gap and few dangling bonds. First learned NEP potentials quenched them from the melt at about 4 K/ps and a chosen density, with springs against gas molecules, and the learned PET-MAD-S 1.6 annealed those. r²SCAN then aged each by keeping whichever of over 100 local disturbances lowered it, and r²SCAN+rVV10 relaxed it to zero stress. Plain r²SCAN then relaxed its atoms once more. Each site is a random Si atom of a cell. The film only relaxes about the defect, and isn't melted or annealed with it, so an impurity that was there during growth may be bonded otherwise. Our plane-wave PAW DFT code relaxed each charge at fixed volume and spin, first in r²SCAN (500 eV) from distorted starts and from the neighbouring charges' structures, and then in HSE06 (450 eV) from the best of those, at the k-point (¼, ¼, ¼), with Γ too for the band edges. Spin–orbit coupling and zero-point motion are left out. Charged cells have Kumagai and Oba's correction, and vertical levels that of Gake et al., both in our own code, with the film's dielectric constants from perturbation theory in r²SCAN, at Γ in one to three of its cells.", "known_error": "In our tests, mostly on vacancies, H and main-group guests in oxides and nitrides, a site's thermodynamic level in HSE06 moved by 0.05 eV in VASP at the same structures (root mean square), by 0.2 in a cell four times as large, and by 0.2 with 60% more starts, which moved a mean of six sites by 0.1. Most hardly moved, and a few by 1 eV or more. Those starts moved HSE06's vertical levels by 0.4 eV, and formation energies in both HSE06 and r²SCAN by 0.2, apart from two sites in Si₃N₄. Where we compared them, HSE06's gaps of such cells lay from about 1.5 eV under measured ones (SiO₂ and AlN) to about 1 over (Nb₂O₅), so whether a level near an edge is in a real film's gap isn't settled.", "check_against_measurements": "We found no measured level of an identified defect in an amorphous nitride. In HSE06, eleven vertical levels in amorphous oxides were 0.9 eV from measured absorption, photoemission and detrapping energies (root mean square), which misses our bar of 0.6, though an absorption also has the attraction that these leave out. The error in a change was 1.2 eV, against 2.1 for predicting none. HSE06's thermodynamic levels in two silicate glasses failed against redox potentials in melts: under 80% of pairs were in order, and changes were worse than predicting none. A melt compensates each charge and these cells don't, and the errors follow the defect's charge, by about 1 eV for each unit.", "warnings": ["Some of these results are doubtful; see the notes after them."], "definitions": "A level is the Fermi level at which two relaxed charges are equal in energy, whatever barrier lies between them. A vertical level keeps the atoms of its first charge, and has no attraction between electron and hole. Each method's edges are its own highest filled and lowest empty levels of the same cell with nothing added. They can be tail states, and they and the film's own traps can lie on the miscoordinated atoms that a fast quench leaves. U is the level at which a charge gains an electron less that at which it loses one. It is given only at sites where every carrier is on or beside the defect, and the spin on the Te changes in both steps with no bond between anions made or broken, so its mean needn't be the difference of the mean levels. A carrier counts as spread if under about half of it lies in a sphere of 15 atoms' volume. So small a cell can't hold a shallow, hydrogen-like state. A state with no unpaired electron is spin-restricted. Each method has its own state of each charge, which is the lowest that it found, except that one with a spread carrier has to be 0.7 eV lower to count, and one with a carrier trapped elsewhere 0.5 eV. Charges that weren't tried can be lower, as the film itself can trap further carriers. A bond is any contact within 0.45 Å of the covalent radii's sum that no third atom bridges at over 80°. Formation energies have the Fermi level at the method's own valence edge, and exchange atoms with trigonal Te and Si. They leave out what the glass itself gained, where undoing the defect shows a gain. If the Te held all the change, its formal valence would be the charge plus 4. An atom's spin or share is that in its Voronoi cell.", "charges_tried": ["+2", "+1", "0", "−1"], "site": "1 of 6", "place_angstrom": [8.04, 8.01, 4.49], "bonds_of_the_Si_that_was_there_in_r2scan": "O at 1.60, O at 1.61, N at 1.73, N at 1.74 Å", "the_host_cells_atoms_by_number_of_bonds_in_r2scan": {"N": {"3": 20}, "O": {"2": 50}, "Si": {"4": 40}}, "structure_before_relaxing_made_from_the_r2scan_host": {"lattice_angstrom": [[11.574, -0.04, 0.203], [-0.044, 11.236, -0.075], [0.204, -0.074, 11.599]], "positions_angstrom": {"N1": [2.67, 6.9, 1.96], "N2": [1.54, 3.91, 9.04], "N3": [3.67, 4.65, 10.01], "N4": [10.98, 0.37, 2.3], "N5": [0.62, 5.3, 3.11], "N6": [0.27, 7.25, 7.81], "N7": [1.15, 5.14, 0.28], "N8": [6.5, 8.74, 4.16], "N9": [10.29, 5.96, 1.54], "N10": [2.75, 3.07, 4.61], "N11": [1.92, 1.65, 2.44], "N12": [7.87, 10.14, 11.27], "N13": [1.7, 2.28, 6.72], "N14": [1.36, 7.11, 5.52], "N15": [8.42, 1.54, 7.54], "N16": [3.26, 4.47, 2.18], "N17": [1.49, 9.8, 2.0], "N18": [11.43, 2.34, 4.51], "N19": [8.1, 7.32, 2.9], "N20": [2.43, 0.16, 0.03], "O21": [5.03, 6.6, 9.18], "O22": [5.14, 10.23, 11.0], "O23": [9.09, 9.21, 4.62], "O24": [10.49, 8.68, 2.41], "O25": [7.11, 7.86, 7.9], "O26": [2.79, 9.64, 9.6], "O27": [0.71, 4.52, 5.67], "O28": [4.56, 1.7, 6.12], "O29": [4.95, 10.43, 5.58], "O30": [8.1, 6.98, 5.73], "O31": [11.71, 1.29, 11.48], "O32": [6.52, 8.1, 10.41], "O33": [8.93, 1.25, 0.52], "O34": [4.67, 2.24, 2.72], "O35": [6.33, 2.94, 8.44], "O36": [5.36, 6.6, 2.75], "O37": [9.65, 4.29, 3.81], "O38": [0.66, 7.75, 0.39], "O39": [8.67, 1.97, 4.79], "O40": [6.57, 4.82, 10.17], "O41": [9.39, 6.57, 8.12], "O42": [7.19, 5.27, 7.56], "O43": [3.96, 11.08, 2.03], "O44": [6.07, 8.76, 1.37], "O45": [10.72, 8.95, 6.55], "O46": [6.19, 0.11, 3.42], "O47": [8.95, 7.99, 0.44], "O48": [11.11, 3.14, 2.02], "O49": [4.96, 9.07, 8.33], "O50": [9.83, 3.55, 6.44], "O51": [6.29, 0.99, 0.99], "O52": [2.81, 6.11, 7.8], "O53": [3.79, 3.86, 7.25], "O54": [8.78, 3.76, 8.95], "O55": [-0.03, 10.13, 4.14], "O56": [10.63, 6.48, 5.3], "O57": [3.46, 11.07, 7.55], "O58": [9.87, 8.58, 9.67], "O59": [10.29, 10.28, -0.01], "O60": [2.61, 8.63, 7.2], "O61": [1.62, 1.22, 9.22], "O62": [2.36, 2.65, 11.34], "O63": [7.38, 11.01, 5.55], "O64": [10.97, 2.32, 8.45], "O65": [6.02, 0.39, 7.92], "O66": [7.38, 1.24, 10.1], "O67": [10.99, 6.29, 10.4], "O68": [3.18, 8.76, 0.27], "O69": [9.99, 0.11, 6.04], "O70": [4.81, 6.0, 0.34], "Si71": [4.82, 0.29, 6.83], "Si72": [9.46, 7.47, 1.89], "Si73": [10.55, 7.19, 9.12], "Si74": [10.32, 9.93, 5.36], "Si75": [7.99, 6.66, 7.31], "Si76": [7.72, 0.6, 11.55], "Si77": [11.48, 6.28, 0.26], "Si78": [3.31, 2.71, 6.21], "Si79": [10.71, 4.64, 2.61], "Si80": [1.83, 5.39, 1.9], "Si81": [1.97, 8.3, 1.23], "Si82": [9.33, 9.21, 11.08], "Si83": [0.55, 5.83, 4.74], "Si84": [7.03, 1.47, 8.54], "Si85": [4.16, 6.0, 1.83], "Si86": [5.09, 5.49, 10.39], "Si87": [9.56, 2.81, 7.87], "Si88": [7.22, 4.23, 8.8], "Si89": [0.19, 1.89, 2.67], "Si90": [10.39, 0.54, 0.69], "Si91": [3.44, 9.58, 8.15], "Si92": [3.52, 10.02, 10.98], "Si93": [2.18, 4.1, 10.68], "Si94": [6.43, 7.84, 2.67], "Si95": [6.4, 9.29, 11.47], "Si96": [2.42, 0.09, 1.76], "Si97": [11.45, 9.98, 2.73], "Si98": [1.88, 7.21, 7.16], "Si99": [5.89, 7.92, 8.93], "Si100": [1.03, 2.44, 8.3], "Si101": [5.31, 0.81, 2.28], "Si102": [11.34, 7.48, 6.39], "Si103": [2.99, 4.64, 8.42], "Si104": [8.55, 0.85, 5.99], "Si105": [1.13, 3.0, 5.26], "Si106": [1.7, 1.26, 10.84], "Si107": [6.23, 10.35, 4.61], "Si108": [3.19, 2.88, 2.95], "Si109": [9.87, 3.07, 4.88], "Te110": [8.04, 8.01, 4.49]}}, "gap_in_hse06_ev": 5.95, "gap_in_r2scan_ev": 4.99, "levels": [{"charges": "+2/+1", "above_valence_edge_in_hse06_ev": -0.22, "below_conduction_edge_in_hse06_ev": 6.17, "above_valence_edge_in_r2scan_ev": -0.96, "notes_on_hse06": ["Here it lies below the valence edge, so charge +2 is at best metastable."]}, {"charges": "+1/0", "above_valence_edge_in_hse06_ev": 0.59, "below_conduction_edge_in_hse06_ev": 5.36, "above_valence_edge_in_r2scan_ev": -0.03}, {"charges": "0/−1", "above_valence_edge_in_hse06_ev": 4.26, "below_conduction_edge_in_hse06_ev": 1.69, "above_valence_edge_in_r2scan_ev": 3.55}], "vertical_levels": [{"from_charge": "+2", "to_charge": "+1", "above_valence_edge_in_hse06_ev": 2.45, "below_conduction_edge_in_hse06_ev": 3.5}, {"from_charge": "+1", "to_charge": "0", "above_valence_edge_in_hse06_ev": 1.75, "below_conduction_edge_in_hse06_ev": 4.2}, {"from_charge": "0", "to_charge": "+1", "above_valence_edge_in_hse06_ev": -0.31, "below_conduction_edge_in_hse06_ev": 6.26, "notes_on_hse06": ["Here it lies within the valence band."]}, {"from_charge": "0", "to_charge": "−1", "above_valence_edge_in_hse06_ev": 5.66, "below_conduction_edge_in_hse06_ev": 0.29}, {"from_charge": "−1", "to_charge": "0", "above_valence_edge_in_hse06_ev": 2.67, "below_conduction_edge_in_hse06_ev": 3.28}], "u_by_charge_in_hse06_ev": {"+1": 0.81, "0": 3.67}, "states_in_hse06": [{"charge": "+2", "unpaired_electrons": 0, "formation_energy_in_r2scan_ev": 7.46, "correction_included_in_hse06_ev": 1.63, "bonds_of_the_added_Te": "O at 1.84, O at 1.85, N at 1.92, O at 1.97, N at 1.99 Å", "other_minima": [{"uncorrected_energy_over_this_in_hse06_ev": 0.18, "unpaired_electrons": 0}, {"uncorrected_energy_over_this_in_hse06_ev": 0.26, "unpaired_electrons": 2, "carriers": "some trapped elsewhere in the film"}], "unpaired_electrons_tried_in_either_method": [0, 2], "starts": {"HSE06": 3, "r²SCAN": 14}, "largest_force_ev_per_angstrom": 0.033, "relaxed_positions_of_atoms_that_moved_over_0.15_angstrom": {"N6": [0.06, 7.24, 7.7], "N8": [6.68, 8.74, 4.17], "N14": [1.16, 7.16, 5.47], "O23": [9.17, 9.54, 4.72], "O30": [7.79, 6.59, 5.83], "O35": [6.24, 2.83, 8.59], "O37": [9.73, 4.43, 3.88], "O39": [8.63, 2.12, 4.78], "O40": [6.52, 4.75, 10.3], "O41": [9.25, 6.47, 8.23], "O42": [7.02, 5.15, 7.73], "O45": [10.93, 9.26, 6.6], "O52": [2.65, 6.05, 7.74], "O55": [0.07, 10.29, 4.12], "O56": [10.15, 7.16, 5.19], "O57": [3.41, 10.98, 7.44], "O60": [2.44, 8.58, 7.25], "O69": [10.04, 0.39, 6.03], "Si72": [9.61, 7.49, 1.83], "Si74": [10.5, 10.24, 5.42], "Si75": [7.83, 6.49, 7.48], "Si83": [0.88, 5.75, 4.66], "Si88": [7.14, 4.11, 8.96], "Si98": [1.7, 7.17, 7.19], "Si102": [11.22, 7.71, 6.32], "Si104": [8.52, 1.0, 5.97], "Te110": [8.4, 7.87, 4.64]}}, {"charge": "+1", "unpaired_electrons": 1, "carriers": "on or beside the defect", "lowest_of_the_charges_tried_at_fermi_levels": "below 0.59 eV", "formation_energy_in_r2scan_ev": 6.5, "correction_included_in_hse06_ev": 0.52, "bonds_of_the_added_Te": "N at 1.95, O at 1.96, O at 1.96, N at 1.97 Å", "atoms_with_most_spin": [{"atom": "O30", "spin": 0.31, "from_the_added_atom_angstrom": 2.0, "bonds": "Si at 1.65, Te at 1.96 Å"}, {"atom": "Te110", "spin": 0.28}, {"atom": "O23", "spin": 0.25, "from_the_added_atom_angstrom": 2.0, "bonds": "Si at 1.65, Te at 1.96 Å"}], "unpaired_electrons_tried_in_either_method": [1], "starts": {"HSE06": 1, "r²SCAN": 14}, "largest_force_ev_per_angstrom": 0.011, "relaxed_positions_of_atoms_that_moved_over_0.15_angstrom": {"N6": [0.14, 7.36, 7.74], "O23": [9.16, 9.71, 4.24], "O25": [7.06, 7.76, 7.78], "O30": [7.88, 6.43, 5.74], "O35": [6.26, 2.82, 8.59], "O40": [6.53, 4.73, 10.31], "O42": [7.06, 5.14, 7.74], "O45": [10.45, 8.93, 6.33], "O52": [2.68, 6.17, 7.87], "O55": [0.12, 10.2, 4.15], "Si74": [10.39, 10.13, 5.26], "Si75": [7.9, 6.45, 7.4], "Si88": [7.16, 4.1, 8.97], "Te110": [8.23, 8.03, 4.67]}}, {"charge": "0", "unpaired_electrons": 0, "carriers": "on or beside the defect", "lowest_of_the_charges_tried_at_fermi_levels": "above 0.59 eV and below 4.26 eV", "formation_energy_in_r2scan_ev": 6.47, "bonds_of_the_added_Te": "N at 2.00, N at 2.01, O at 2.02, O at 2.13 Å", "other_minima": [{"uncorrected_energy_over_this_in_hse06_ev": 0.09, "unpaired_electrons": 0}], "unpaired_electrons_tried_in_either_method": [0, 2], "starts": {"HSE06": 2, "r²SCAN": 19}, "largest_force_ev_per_angstrom": 0.015, "relaxed_positions_of_atoms_that_moved_over_0.15_angstrom": {"N6": [0.1, 7.35, 7.73], "O23": [9.21, 9.85, 4.13], "O24": [10.67, 8.59, 2.47], "O25": [7.03, 7.69, 7.75], "O30": [7.81, 6.32, 5.7], "O35": [6.25, 2.78, 8.65], "O40": [6.51, 4.7, 10.35], "O41": [9.26, 6.45, 8.15], "O42": [7.02, 5.08, 7.77], "O45": [10.55, 9.0, 6.26], "O52": [2.64, 6.18, 7.91], "O55": [0.18, 10.3, 4.14], "O66": [7.46, 1.08, 10.1], "O69": [10.06, 0.25, 6.1], "Si74": [10.38, 10.19, 5.17], "Si75": [7.85, 6.36, 7.31], "Si88": [7.15, 4.07, 9.0], "Si102": [11.26, 7.58, 6.29], "Te110": [8.24, 8.08, 4.79]}}, {"charge": "−1", "unpaired_electrons": 1, "carriers": "on or beside the defect", "lowest_of_the_charges_tried_at_fermi_levels": "above 4.26 eV", "formation_energy_in_r2scan_ev": 10.02, "correction_included_in_hse06_ev": 0.11, "bonds_of_the_added_Te": "O at 1.97, N at 2.03, N at 2.32 Å", "atoms_with_most_spin": [{"atom": "Te110", "spin": 0.52}, {"atom": "N19", "spin": 0.23, "from_the_added_atom_angstrom": 2.3, "bonds": "Si at 1.69, Si at 1.69, Te at 2.32 Å"}], "other_minima": [{"uncorrected_energy_over_this_in_hse06_ev": 0.07, "unpaired_electrons": 1}], "unpaired_electrons_tried_in_either_method": [1], "starts": {"HSE06": 2, "r²SCAN": 17}, "largest_force_ev_per_angstrom": 0.03, "relaxed_positions_of_atoms_that_moved_over_0.15_angstrom": {"N6": [0.18, 7.38, 7.72], "N8": [6.62, 8.8, 4.05], "N19": [8.06, 7.17, 2.7], "O23": [9.76, 10.15, 3.94], "O24": [10.64, 8.5, 2.45], "O25": [7.06, 7.72, 7.82], "O30": [7.89, 6.42, 5.72], "O35": [6.28, 2.82, 8.61], "O40": [6.52, 4.73, 10.32], "O42": [7.09, 5.12, 7.75], "O45": [10.7, 9.04, 6.22], "O47": [9.1, 7.98, 0.39], "O55": [0.48, 10.45, 4.22], "O63": [7.54, 10.97, 5.5], "O69": [10.15, 0.28, 6.24], "Si74": [10.68, 10.34, 5.24], "Si75": [7.91, 6.43, 7.33], "Si88": [7.18, 4.1, 8.98], "Si97": [11.3, 10.01, 2.91], "Si102": [11.35, 7.59, 6.28], "Te110": [8.37, 8.09, 4.8]}}], "notes_on_the_results": {"warnings": ["HSE06 often shares a hole between two O in silica, as at five of our six sites of Al there, where spin resonance finds it on one."]}}